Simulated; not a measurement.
{"formula": "PaSnSe3", "space_group": "P2_1/m", "property": "effective masses", "method": {"name": "r²SCAN+rVV10 without spin–orbit coupling or phonons, as the bare bands' conductivity masses, averaged over each edge's carriers at 300 K", "program": "The DFT code and BoltzTraP2 26.3.1", "known_error": "We have no test on magnets or on bands as narrow as its holes', whose masses depend strongly on the functional, and whose real carriers often hop as small polarons."}, "notes": ["A carrier's mass is the harmonic mean over directions.", "The distance to the next band is the least at one k-point, among the states within 0.1 eV of the edge.", "The masses are averaged over magnetic domains.", "The moments are held in their order, which a real crystal may have lost at 300 K. Another order, even of nearly the same energy, can halve or double a heavy mass.", "In reality an actinide's 5f bands are much changed by spin–orbit coupling and by correlation, which are left out, so the figures for any edge that is made of them are only a rough guide.", "The remaining notes are on the crystal's structure and ground state.", "Few compounds of Pa have been made, so a missing competing phase is likelier than usual.", "A partly filled 5f shell has several states in r²SCAN, and a calculation can end in one that is up to 0.1 eV per atom above the lowest, with another gap and another ranking of the magnetic orders.", "r²SCAN puts the filled 5f levels of protactinium too high and the empty ones too low, so the real gap may be much wider than r²SCAN's.", "The ground state's band edges weren't searched for again with spin–orbit coupling, so its gap with that may be too wide. The ground state's two gaps alone don't show whether spin–orbit coupling has inverted the bands.", "With spin–orbit coupling a gap in r²SCAN+rVV10 is usually too narrow, unless the bands are inverted, so it needn't be nearer the real one than the gap without.", "r²SCAN+rVV10 can choose the wrong magnetic order, or give one to a crystal that really has none."], "caution": "Some of these results are doubtful; see the notes after them.", "values": {"electron_mass_mₑ": 0.61, "electron_masses_by_direction_mₑ": {"along b": 0.3, "normal to the bc plane": 0.73, "along c": 4.3}, "electron_density_of_states_mass_mₑ": 1.0, "effective_density_of_conduction_states_at_300_K_per_cm3": 2.6e+19, "distance_to_the_next_conduction_band_of_its_spin_eV": 0.26, "hole_mass_mₑ": 8.6, "hole_masses_by_direction_mₑ": {"at 10° from c": 3.7, "at 10° from the normal to the bc plane": 22, "along b": 29}, "hole_density_of_states_mass_mₑ": 9.9, "effective_density_of_valence_states_at_300_K_per_cm3": 7.8e+20, "distance_to_the_next_valence_band_of_its_spin_eV": 0.0}, "structure": {"cell": {"a": 7.23, "b": 4.194, "c": 11.349, "beta": 108.04}, "sites": [["Pa", "2e", 0.2224, 0.25, 0.4176], ["Sn", "2e", 0.1831, 0.25, 0.8977], ["Se", "2e", 0.0717, 0.25, 0.6334], ["Se", "2e", 0.0734, 0.25, 0.1409], ["Se", "2e", 0.5538, 0.25, 0.6412]], "relaxed_in": "r²SCAN+rVV10", "starting_structure": "a calculated one from the Alexandria database"}, "ground_state": {"method": "r²SCAN+rVV10", "program": "dft", "energy_above_hull_meV_per_atom": 83, "magnetic_order": "antiferromagnetic"}, "notes_on_the_results": {"notes": ["Spin–orbit coupling, which is left out, takes much of r²SCAN+rVV10's gap, so the real masses may be far from these, and even several times lighter.", "The gap of these bands, 0.37 eV, is well under HSE06's, 1.50, so their edges may be other states than the real ones, or have other shapes.", "The magnetic cell is twice as large as the crystal's primitive cell. That folds the bands, so the next band can be the same one, brought from another wavevector.", "The remaining notes are on the crystal's structure and ground state.", "The ground state's moments on protactinium are the spins alone, without the orbital moments that spin–orbit coupling brings. The real moments on protactinium, and their order, may be quite different, or they may vanish."]}, "run_times": {"this_property": ["r²SCAN+rVV10 single point with band energies, 5 runs (20 atoms, 75 k-points, spin-polarised): from 70 s (bands at 265 k-points) to 6.5 min (bands at 296 k-points) on 16 vCPUs, summing to 19 min.", "BoltzTraP2, band interpolation and Boltzmann transport (20 atoms, 16 bands, 567 irreducible k-points): 11 s on 4 vCPUs (AMD EPYC).", "Together these used 5.0 vCPU-hours."]}}